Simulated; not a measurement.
{"formula": "Gd2MgIrO6", "space_group": "P2_1/c", "property": "effective masses", "method": {"name": "r²SCAN without spin–orbit coupling or phonons, as the bare bands' conductivity masses, averaged over each edge's carriers at 300 K", "program": "The DFT code and BoltzTraP2 26.3.1", "known_error": "Our tests don't cover masses that fail their checks, or that are from a gap under 0.1 eV."}, "notes": ["Carrier masses, by BoltzTraP2 on the DFT code's bands in r²SCAN without spin–orbit coupling, whose gap is 0.09 eV. They are averaged over the carriers in all of a band edge's valleys at 300 K, with one relaxation time. Below, k is in the reciprocal axes of the conventional cell. The figures in these notes are only a guide, and aren't given as values.", "The remaining notes are on the crystal's structure and ground state.", "The ground state's two gaps alone don't show whether spin–orbit coupling has inverted the bands.", "The magnetic orders were compared without spin–orbit coupling, which is strong on Ir, and can change which is lowest.", "r²SCAN can choose the wrong magnetic order, or give one to a crystal that really has none."], "caution": "Some of these results are doubtful; see the notes after them.", "structure": {"cell": {"a": 5.354, "b": 5.706, "c": 9.354, "beta": 125.04}, "sites": [["Gd", "4e", 0.2704, 0.0707, 0.7475], ["Mg", "2a", 0, 0, 0], ["Ir", "2d", 0.5, 0, 0.5], ["O", "4e", 0.1426, 0.0354, 0.2529], ["O", "4e", 0.2466, 0.6988, 0.0569], ["O", "4e", 0.3719, 0.2024, 0.0562]], "relaxed_in": "r²SCAN", "starting_structure": "a calculated one from the Materials Project"}, "values": {"electron_mass_mₑ": null, "hole_mass_mₑ": null}, "ground_state": {"method": "r²SCAN", "program": "dft", "energy_above_hull_meV_per_atom": 13, "magnetic_order": "ferrimagnetic", "kind_of_order_is_decided_in_this_method": false}, "notes_on_the_results": {"notes": ["Electrons, whose edge lies at a point near k = (0.5, 0.27, −1): 1.18 mₑ at 17° from the normal to the ab plane, 4.52 at 17° from a and 7.90 along b, with a harmonic mean of 2.51. Their density-of-states mass, that of one band with both spins which would hold as many carriers as all their valleys do, is 2.72 mₑ. At the edge's own wavevector, the next band of its spin lies 0.29 eV higher. Among the states within 0.1 eV of the edge, that vertical distance falls to zero. The other spin's edge lies about 2.73 eV higher.", "Holes, whose edge lies at a point near k = (0.5, 0.44, −1): 2.36 mₑ along b, 3.61 at 2° from a and 11.0 at 2° from the normal to the ab plane, with a harmonic mean of 3.80. Their density-of-states mass, that of one band with both spins which would hold as many carriers as all their valleys do, is 3.33 mₑ. At the edge's own wavevector, the next band of its spin lies 0.04 eV lower. Among the states within 0.1 eV of the edge, that vertical distance falls to zero. The other spin's edge lies about 0.14 eV lower.", "With a gap under 0.1 eV the masses are unsure, since a slight error in the levels could close it, or change a light mass greatly.", "The remaining notes are on the crystal's structure and ground state.", "The magnetic order is undecided, since the lowest states are too close to rank with confidence.", "The gap depends on the order: in r²SCAN and on the same k-points, another state, with opposed spins and no net moment, has a gap that is 0.19 eV wider.", "Without a U, the gap in r²SCAN of a compound with moments on an open d shell can be several times too narrow."]}, "run_times": {"this_property": ["r²SCAN single point with band energies, 8 runs (20 atoms, 192 k-points, spin-polarised): from 28 s (bands at 1 k-point) to 65 s (bands at 269 k-points) on 16 vCPUs (AMD EPYC), summing to 6.7 min.", "BoltzTraP2, band interpolation and Boltzmann transport (20 atoms, 9 bands, 569 irreducible k-points): 11 s on 4 vCPUs (AMD EPYC).", "Together these used 1.8 vCPU-hours."]}}